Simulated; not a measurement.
{"formula": "BaAg2CrSe4", "space_group": "I222", "property": "band gap", "method": {"name": "HSE06, without phonons or spin–orbit coupling", "program": "dft", "known_error": "In our tests HSE06 left no gap in two magnets that are measured to have one of about 1 eV or more."}, "notes": ["The calculation keeps the crystal's symmetry, so it could miss a gap that needs orbitals or charges to order, or atoms to pair.", "The remaining notes are on the crystal's structure and ground state.", "Without a U, r²SCAN+rVV10 can turn an insulating sulfide or selenide with moments into a metal, as r²SCAN did GaV₄S₈ in our tests, though most such metals had no gap in HSE06 either.", "r²SCAN+rVV10 can give a metal moments that are too large, or that the real one lacks, and can choose the wrong order."], "structure": {"cell": {"a": 6.793, "b": 7.345, "c": 8.27}, "sites": [["Ag", "4i", 0, 0, 0.3236], ["Ba", "2b", 0.5, 0, 0], ["Cr", "2d", 0, 0.5, 0], ["Se", "8k", 0.1865, 0.3054, 0.1619]], "relaxed_in": "r²SCAN+rVV10", "starting_structure": "a calculated one from the Open Quantum Materials Database"}, "values": {"band_gap_eV": 0.0}, "ground_state": {"method": "r²SCAN+rVV10", "program": "dft", "energy_above_hull_meV_per_atom": 103, "band_gap_eV": 0.0, "magnetic_order": "ferromagnetic"}, "notes_on_the_results": {"notes": ["The valence and conduction bands overlap, by at least 0.03 eV.", "It isn't counted as a half-metal in HSE06: the minority spin has a gap of 1.50 eV, but the Fermi level lies at or beyond its lower edge."]}, "run_times": {"this_property": ["HSE06 single point with band energies, 2 runs (8 atoms, 96 k-points, bands at 8 k-points, spin-polarised): 1.8 min each on 16 vCPUs (AMD EPYC).", "PBEsol+U single point, 4 runs (8 atoms, 16 k-points, spin-polarised): 8 to 10 s each on 4 vCPUs (AMD EPYC), summing to 36 s.", "PBEsol+U search for the lowest filling of the orbitals (8 atoms, 16 k-points, spin-polarised, light settings): 10 s on 4 vCPUs (AMD EPYC).", "Together these used 61 vCPU-minutes."]}}